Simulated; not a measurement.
{"material": "amorphous SiO₂/largely crystalline HfO₂ with an oxide layer of 75% P and 25% Al", "family": "dipole layers between amorphous silica and largely crystalline hafnia", "design": {"dopant": "P", "codopant": "Al", "share": 25}, "added_cations_1e14_per_cm2": {"Al": 1.81, "P": 5.44}, "method": "Learned potentials made this structure. NEP89 quenched the two films, and PET-MAD relaxed them, and then, with every mass set to 25 u, melted the middle of the stack at 5000 K, held it at 3200 K for 4.5 ps, cooled it to 1400 K in 9 ps and then to 100 K, and relaxed it. r²SCAN at 500 eV (PAW, Γ point, dipole correction) then relaxed it for up to 12 steps, towards 0.12 eV/Å. Atoms tagged 0 stayed where the potentials put them, and those tagged 2 moved as one body. The undoped stacks' and crystalline oxides' values were calculated beforehand in the DFT code, with the same PAW files. A threshold shift is the vacuum step of a blank, which is the same stack with a layer of HfO₂, less this stack's. In trials with P alone, no chain of bonds joined the silica to the hafnia in 3 of 16 cells. The shift of such a cell is that of two separate faces with the oxide between them, and not of a bonded gate stack.", "check_against_measurements": "This method missed its check: for six elements, differences between mean shifts were 0.32 V off, where 0.25 was allowed and predicting no change gives 0.44. That supports a large change's direction, and not its size. The other quantities are unchecked. Measured with Al alone, in other stacks: +40 mV for each 10¹⁴/cm² (Suarez-Segovia et al., IEEE Electron Device Letters), and +0.12 V for 0.56 nm of its oxide (Zheng et al., IEEE Transactions on Electron Devices, 2022). No measured shift was compared for P.", "limits": "There is no silicon channel, gate metal or fixed charge, and the layer was put at the interface by hand. The potentials have no explicit long-range electrostatics. PET-MAD's energies favour large dipoles more than r²SCAN's do, so it probably exaggerates differences between layers. The slab's free faces can set its gap. The melt's height is fixed by an assumed volume for each oxide, which the added thickness mostly repeats.", "note": "This is one small glass. Its step scatters from glass to glass by 0.6 to 1.2 V, depending on the layer, so only the mean of many is a prediction. A state's shares are as the DFT code divides it among the atoms, and another division would give other shares.", "zero_of_the_shifts": "The blank only adds HfO₂ to HfO₂, which should shift nothing, yet its vacuum step lies 0.26 ± 0.05 V from that of the stack with no layer, for an unknown cause. So the zero of these shifts is unsure by about that much, and those from the blank were mostly more negative than the measured ones.", "threshold_shift_of_all_cells_V": {"mean": -0.291, "standard_error": 0.093, "cells": 126, "mean_from_the_stack_with_no_layer": -0.027}, "r2SCAN": {"vacuum_step_hafnia_less_silica_eV": -1.512, "slab_gap_eV": 4.039, "highest_filled_state_shares": {"O": 0.94, "Si": 0.0, "Hf": 0.04, "P": 0.01, "Al": 0.0}, "lowest_empty_state_shares": {"O": 0.42, "Si": 0.0, "Hf": 0.58, "P": 0.0, "Al": 0.0}, "threshold_shift_V": -0.343, "largest_force_left_eV_per_angstrom": 0.111, "dopants": {"Al": {"effective_coordination_number": 4.48, "oxygen_bond_angstrom": 1.795, "share_of_its_oxygens_on_Si": 0.12, "share_of_its_oxygens_on_Hf": 0.5}, "P": {"effective_coordination_number": 3.84, "oxygen_bond_angstrom": 1.538, "share_of_its_oxygens_on_Si": 0.19, "share_of_its_oxygens_on_Hf": 0.43}}, "Si_O_Si_bridges": 45, "oxygens_on_one_Si": 6, "O_O_bonds": 0}, "structure_from_the_learned_potentials": {"cell_angstrom": [10.5, 10.5, 30.0], "elements": "O O O O O O O O O O Si O O Si O Si O Si Si Si O O Si O Si Si O O O O O O O O O Si Si Si Si O O O O Si Si Si Si O O O O O O Si O Si Si Si O Si Si O O O Si O O O O O O O Hf O O Hf O O O Hf Hf O Hf O Hf Hf Hf Hf O Hf O O Hf O O O Hf Hf Hf O O O O O O O O O O O O Hf Hf O Hf Hf O O O Hf O O Hf O O O O O Hf O O O O O O Hf O O Hf O O O O Hf O P P O O O P O O O O Al P O O O O Al O O P P O O O O", "tags": "00000010100110011001011100111000000101111111001101010010101110101011111111121122221111221121212211222221111222121122121111112121212212212211222211111111111111111111111111", "positions_angstrom": [[5.554, 1.892, 6.348], [6.562, 4.452, 5.84], [10.26, 9.547, 7.785], [0.335, 1.472, 8.904], [4.855, 10.169, 7.712], [3.696, 0.195, 5.372], [9.894, 0.043, 12.664], [0.95, 10.071, 5.459], [2.916, 8.726, 9.825], [6.982, 8.707, 7.813], [5.445, 3.518, 6.642], [0.679, 4.898, 15.079], [5.203, 1.627, 11.462], [2.313, 3.588, 6.276], [0.058, 5.784, 8.051], [3.408, 7.242, 9.55], [6.733, 3.74, 12.163], [0.138, 5.9, 6.436], [1.889, 1.726, 8.508], [2.086, 5.192, 14.384], [4.656, 7.613, 8.618], [2.265, 6.546, 8.666], [1.431, 7.905, 13.636], [8.072, 3.903, 9.882], [2.177, 0.62, 5.832], [10.296, 10.442, 9.114], [5.038, 3.198, 13.808], [1.454, 9.266, 14.476], [1.255, 1.462, 13.401], [8.821, 9.131, 5.755], [3.919, 3.954, 6.184], [5.776, 3.847, 8.232], [0.394, 7.495, 6.087], [2.238, 0.575, 7.44], [6.264, 9.827, 5.572], [4.268, 0.634, 10.538], [7.304, 8.705, 6.2], [5.252, 3.086, 12.187], [0.979, 5.837, 9.375], [0.012, 7.164, 13.227], [8.905, 10.442, 10.097], [6.487, 5.602, 10.346], [2.168, 4.858, 12.796], [2.858, 4.908, 11.337], [7.601, 5.665, 6.282], [6.919, 4.729, 9.036], [8.8, 9.885, 11.656], [3.164, 0.015, 11.589], [7.612, 5.646, 7.905], [3.558, 6.321, 10.876], [9.173, 5.46, 5.836], [8.878, 8.282, 11.567], [2.057, 3.175, 7.823], [10.387, 9.056, 6.243], [0.789, 9.877, 10.288], [5.102, 0.3, 6.228], [4.628, 3.553, 15.318], [5.566, 8.991, 8.578], [1.669, 4.609, 10.236], [2.135, 9.402, 11.028], [7.605, 4.721, 11.25], [7.103, 7.134, 5.745], [3.237, 4.348, 15.219], [1.957, 2.213, 5.41], [9.719, 6.916, 11.828], [1.336, 4.87, 5.926], [5.337, 9.93, 9.995], [8.684, 5.664, 11.984], [4.085, 3.872, 11.399], [0.151, 6.668, 10.51], [3.188, 1.473, 9.552], [7.422, 10.095, 12.679], [1.191, 2.822, 19.171], [7.66, 2.615, 20.714], [8.242, 5.834, 20.989], [1.257, 7.19, 23.096], [1.959, 8.303, 12.164], [5.611, 6.39, 18.037], [8.256, 5.824, 24.572], [10.007, 4.525, 24.2], [4.759, 1.94, 23.099], [4.759, 5.821, 24.568], [8.227, 2.765, 18.566], [3.362, 9.297, 18.808], [10.13, 5.628, 20.26], [1.497, 7.997, 19.074], [6.505, 9.773, 24.198], [6.51, 4.528, 24.199], [5.458, 8.648, 13.516], [4.926, 7.986, 19.322], [6.505, 8.301, 22.806], [5.524, 4.402, 16.446], [1.256, 1.939, 23.1], [1.108, 1.591, 20.933], [1.256, 8.63, 24.621], [8.255, 0.572, 24.575], [10.278, 5.03, 16.816], [6.515, 0.666, 20.39], [10.005, 9.775, 24.199], [3.008, 3.05, 22.814], [10.007, 3.051, 22.812], [8.254, 8.63, 24.618], [4.76, 3.381, 24.625], [2.658, 1.292, 18.786], [8.306, 10.474, 20.83], [4.71, 7.038, 20.995], [4.383, 10.213, 16.595], [4.753, 0.571, 24.571], [10.007, 8.3, 22.809], [3.007, 8.302, 22.809], [5.055, 9.738, 20.435], [8.256, 7.189, 23.093], [3.3, 5.432, 20.485], [1.919, 0.84, 16.129], [4.756, 7.189, 23.094], [3.008, 4.525, 24.201], [8.784, 3.721, 16.955], [1.258, 5.82, 24.569], [3.158, 6.875, 19.038], [6.764, 4.443, 20.96], [1.14, 6.937, 20.894], [4.842, 4.376, 21.037], [10.199, 0.098, 20.462], [10.03, 1.264, 18.574], [8.258, 3.382, 24.625], [1.613, 4.366, 20.347], [10.004, 5.772, 22.613], [9.777, 3.767, 19.564], [8.257, 1.938, 23.1], [4.711, 1.636, 20.984], [1.256, 3.378, 24.628], [2.999, 0.523, 22.614], [7.006, 1.206, 18.534], [3.007, 5.774, 22.614], [10.002, 0.522, 22.615], [3.228, 0.264, 20.482], [4.756, 8.629, 24.622], [6.504, 0.523, 22.614], [0.034, 0.393, 16.688], [1.408, 9.525, 20.516], [1.254, 0.57, 24.573], [6.508, 5.773, 22.611], [6.51, 3.052, 22.811], [3.005, 9.776, 24.199], [9.55, 8.725, 19.178], [5.379, 4.884, 17.949], [4.823, 0.579, 15.426], [4.855, 2.033, 15.993], [1.026, 3.596, 17.427], [7.043, 8.3, 19.521], [8.619, 8.156, 15.923], [6.271, 0.161, 14.894], [3.885, 0.515, 14.242], [7.77, 8.357, 17.249], [9.478, 2.552, 12.812], [2.141, 0.353, 14.405], [10.196, 1.442, 13.43], [7.666, 8.544, 14.718], [1.207, 9.52, 17.658], [2.334, 6.811, 14.438], [4.06, 4.452, 18.54], [2.792, 10.463, 17.52], [9.868, 1.176, 14.952], [6.576, 4.209, 18.781], [8.286, 7.92, 18.74], [6.634, 9.43, 13.843], [9.138, 6.77, 15.837], [0.542, 6.281, 18.381], [9.634, 9.256, 16.012], [8.64, 6.46, 18.658]]}, "structure_after_r2SCAN": {"cell_angstrom": [10.5, 10.5, 30.0], "elements": "O O O O O O O O O O Si O O Si O Si O Si Si Si O O Si O Si Si O O O O O O O O O Si Si Si Si O O O O Si Si Si Si O O O O O O Si O Si Si Si O Si Si O O O Si O O O O O O O Hf O O Hf O O O Hf Hf O Hf O Hf Hf Hf Hf O Hf O O Hf O O O Hf Hf Hf O O O O O O O O O O O O Hf Hf O Hf Hf O O O Hf O O Hf O O O O O Hf O O O O O O Hf O O Hf O O O O Hf O P P O O O P O O O O Al P O O O O Al O O P P O O O O", "tags": "00000010100110011001011100111000000101111111001101010010101110101011111111121122221111221121212211222221111222121122121111112121212212212211222211111111111111111111111111", "positions_angstrom": [[5.554, 1.892, 6.348], [6.562, 4.452, 5.84], [10.26, 9.547, 7.785], [0.335, 1.472, 8.904], [4.855, 10.169, 7.712], [3.696, 0.195, 5.372], [9.643, 0.006, 12.498], [0.95, 10.071, 5.459], [2.816, 8.717, 9.702], [6.982, 8.707, 7.813], [5.445, 3.518, 6.642], [0.412, 4.819, 14.703], [5.171, 1.576, 11.384], [2.313, 3.588, 6.276], [0.058, 5.784, 8.051], [3.381, 7.245, 9.485], [6.67, 3.69, 12.143], [0.138, 5.9, 6.436], [1.889, 1.726, 8.508], [1.904, 5.134, 14.229], [4.656, 7.613, 8.618], [2.266, 6.513, 8.604], [1.32, 7.876, 13.516], [8.047, 3.854, 9.863], [2.177, 0.62, 5.832], [10.296, 10.442, 9.114], [4.776, 3.164, 13.592], [1.28, 9.288, 14.269], [1.017, 1.47, 13.062], [8.821, 9.131, 5.755], [3.919, 3.954, 6.184], [5.776, 3.847, 8.232], [0.394, 7.495, 6.087], [2.238, 0.575, 7.44], [6.264, 9.827, 5.572], [4.225, 0.581, 10.494], [7.304, 8.705, 6.2], [5.186, 3.06, 12.03], [0.982, 5.83, 9.343], [-0.118, 7.224, 13.103], [8.821, 10.415, 9.948], [6.495, 5.578, 10.358], [2.206, 4.855, 12.67], [2.875, 4.899, 11.212], [7.601, 5.665, 6.282], [6.919, 4.729, 9.036], [8.608, 9.816, 11.465], [3.102, -0.042, 11.517], [7.612, 5.646, 7.905], [3.546, 6.334, 10.81], [9.173, 5.46, 5.836], [8.728, 8.213, 11.381], [2.057, 3.175, 7.823], [10.387, 9.056, 6.243], [0.708, 9.847, 10.324], [5.102, 0.3, 6.228], [4.366, 3.448, 15.09], [5.566, 8.991, 8.578], [1.657, 4.585, 10.162], [2.09, 9.335, 10.965], [7.589, 4.642, 11.242], [7.103, 7.134, 5.745], [2.951, 4.205, 15.102], [1.957, 2.213, 5.41], [9.623, 6.893, 11.713], [1.336, 4.87, 5.926], [5.313, 9.882, 9.995], [8.666, 5.602, 11.95], [4.095, 3.859, 11.159], [0.136, 6.652, 10.468], [3.176, 1.462, 9.536], [7.185, 10.009, 12.398], [0.798, 2.631, 18.722], [7.259, 2.378, 20.257], [7.833, 5.624, 20.528], [0.846, 6.97, 22.629], [1.963, 8.2, 12.074], [5.314, 6.274, 17.663], [7.846, 5.604, 24.105], [9.597, 4.305, 23.734], [4.349, 1.721, 22.632], [4.349, 5.601, 24.101], [7.865, 2.562, 18.106], [2.959, 9.121, 18.374], [9.716, 5.444, 19.794], [1.112, 7.808, 18.607], [6.095, 9.554, 23.731], [6.099, 4.308, 23.732], [5.069, 8.695, 13.05], [4.532, 7.824, 18.886], [6.095, 8.081, 22.339], [5.333, 4.34, 16.077], [0.846, 1.719, 22.633], [0.693, 1.397, 20.479], [0.845, 8.41, 24.154], [7.844, 0.352, 24.108], [9.89, 4.856, 16.377], [6.135, 0.458, 19.91], [9.594, 9.555, 23.732], [2.597, 2.83, 22.348], [9.597, 2.831, 22.346], [7.843, 8.41, 24.151], [4.35, 3.161, 24.158], [2.277, 1.118, 18.372], [7.911, 10.263, 20.368], [4.32, 6.83, 20.531], [4.066, 10.094, 16.249], [4.343, 0.352, 24.104], [9.597, 8.081, 22.342], [2.596, 8.082, 22.342], [4.657, 9.541, 20.004], [7.846, 6.969, 22.627], [2.927, 5.235, 20.009], [1.598, 0.804, 15.809], [4.346, 6.969, 22.627], [2.598, 4.305, 23.734], [8.373, 3.566, 16.519], [0.847, 5.6, 24.102], [2.776, 6.698, 18.571], [6.369, 4.211, 20.528], [0.722, 6.746, 20.419], [4.448, 4.166, 20.587], [9.801, -0.104, 20.005], [9.649, 1.077, 18.116], [7.847, 3.162, 24.158], [1.238, 4.182, 19.862], [9.594, 5.552, 22.146], [9.378, 3.582, 19.124], [7.847, 1.718, 22.634], [4.316, 1.435, 20.52], [0.846, 3.159, 24.162], [2.589, 0.303, 22.147], [6.624, 1.015, 18.057], [2.596, 5.554, 22.148], [9.592, 0.303, 22.149], [2.834, 0.072, 20.042], [4.346, 8.409, 24.155], [6.094, 0.303, 22.148], [-0.298, 0.233, 16.251], [1.009, 9.326, 20.054], [0.843, 0.35, 24.106], [6.098, 5.553, 22.144], [6.099, 2.832, 22.345], [2.595, 9.556, 23.732], [9.179, 8.564, 18.719], [5.097, 4.774, 17.566], [4.567, 0.508, 15.145], [4.657, 1.936, 15.766], [0.608, 3.412, 16.99], [6.658, 8.198, 19.047], [8.253, 8.029, 15.456], [5.994, 0.036, 14.6], [3.639, 0.579, 13.961], [7.44, 8.253, 16.797], [9.266, 2.539, 12.425], [1.905, 0.397, 14.092], [9.961, 1.456, 13.112], [7.198, 8.304, 14.306], [0.844, 9.333, 17.171], [2.128, 6.76, 14.394], [3.758, 4.32, 18.083], [2.429, 10.306, 17.105], [9.62, 1.258, 14.633], [6.257, 4.062, 18.388], [7.902, 7.781, 18.283], [6.288, 9.346, 13.474], [8.789, 6.649, 15.408], [0.141, 6.098, 17.907], [9.209, 9.188, 15.413], [8.235, 6.318, 18.22]]}, "run_times": ["melt and quench of 2 cells with the learned potential PET-MAD, 64 runs (170 atoms): 2,314 to 6,516 s each on 4 vCPUs (AMD EPYC, Intel Xeon).", "r²SCAN relaxation, 128 runs (170 atoms): 113 to 1,440 s each on 16 vCPUs (AMD EPYC, Intel Xeon).", "HSE06 single point, 3 runs (170 atoms): 576 to 967 s each on 16 vCPUs (AMD EPYC, Intel Xeon)."]}